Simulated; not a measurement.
{"formula": "LaPd3O4", "space_group": "Pm-3n", "property": "electric field gradients and quadrupole couplings", "method": {"name": "r²SCAN", "program": "dft", "known_error": "In our tests on 74 crystals, 83 quadrupole couplings of various elements lay typically 10% from the measured ones, and within 25% four times in five, though small ones can be far off."}, "notes": ["The gradients are for atoms at rest. Vzz is the tensor's principal value of largest size. A coupling is the size of eQVzz/h, for the isotope's tabulated quadrupole moment Q (Stone, IAEA, INDC(NDS)-0833, 2021)."], "values": {"sites": {"La": {"Vzz_1e21_V_per_m2": 0.0}, "Pd": {"Vzz_1e21_V_per_m2": null}, "O": {"Vzz_1e21_V_per_m2": -11.0, "asymmetry": 0.0, "Vzz_axis": "along ⟨111⟩", "isotope": "17O", "quadrupole_coupling_size_MHz": 6.82, "highest_NQR_line_MHz": 2.05}}}, "structure": {"cell": {"a": 5.914}, "sites": [["La", "2a", 0, 0, 0], ["Pd", "6c", 0.25, 0, 0.5], ["O", "8e", 0.25, 0.25, 0.25]], "relaxed_in": "r²SCAN", "starting_structure": "a calculated one from the Alexandria database"}, "ground_state": {"method": "r²SCAN", "program": "dft", "energy_above_hull_meV_per_atom": 31, "magnetic_order": "none"}, "notes_on_the_results": {"notes": ["In 10²¹ V/m², Vzz comes out as −8.01 (asymmetry 0.00) at Pd. That isn't given as a value, since it's what is left of large parts that cancel, on which our codes have disagreed.", "Among the atoms of O, Vzz lies along 4 different directions.", "By Löwdin's projections, O's p orbital along the axis of Vzz holds 1.77 electrons, and the two across it 1.57 each on average. These counts move charge from anions to cations, so they compare only between sites with like neighbours, and to about 0.03 electron. In our tests such counts followed large changes of a gradient, but not always those of about 10%."]}, "run_times": {"this_property": ["r²SCAN single point with electric field gradients (16 atoms, 11×11×11 k-mesh): 12 s on 16 vCPUs (AMD EPYC).", "r²SCAN single point with electric field gradients (16 atoms, 500 k-points): 15 s on 4 vCPUs (AMD EPYC).", "r²SCAN single point (16 atoms, 500 k-points): 23 s on 4 vCPUs (AMD EPYC).", "Together these used 5.7 vCPU-minutes."]}}